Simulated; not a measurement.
{"formula": "YMgCu2Ga2", "space_group": "P-3m1", "property": "Bader charges", "method": {"name": "r²SCAN, with Bader's analysis of the density", "program": "our DFT code", "known_error": "In our tests on over 100 crystals, our DFT code's and VASP's mean charges of an element differed by 0.01 e in the median, and by about 0.3 e at most, in perchlorates, where our DFT code's match a calculation with all the electrons."}, "notes": ["A Bader charge is not an oxidation state: in a salt it's usually smaller, and in an alloy it also counts how the atoms share the space.", "Our own script averages the atoms' charges, and gives any maximum of the density on a bond between two like atoms of a non-metal or metalloid to those atoms.", "Electrons between the atoms, as in an electride, count as an atom's unless the density has a maximum there."], "structure": {"cell": {"a": 4.213, "c": 6.773}, "sites": [["Y", "1a", 0, 0, 0], ["Mg", "1b", 0, 0, 0.5], ["Cu", "2d", "1/3", "2/3", 0.3051], ["Ga", "2d", "1/3", "2/3", 0.7195]], "relaxed_in": "r²SCAN", "starting_structure": "a calculated one from the Alexandria database"}, "values": {"mean_charges_e": {"Y": 1.69, "Mg": 1.59, "Cu": -0.88, "Ga": -0.76}, "mean_basin_volumes_Å3": {"Y": 16.5, "Mg": 5.7, "Cu": 19.3, "Ga": 21.7}}, "ground_state": {"method": "r²SCAN", "program": "our DFT code", "energy_above_hull_meV_per_atom": 34, "magnetic_order": "none"}, "run_times": {"this_property": ["Our DFT code, r²SCAN single point with Bader charges (6 atoms, 972 k-points): 17 s on 4 vCPUs (AMD EPYC)."]}}